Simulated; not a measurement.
{"title": "The residual resistivity of RhAl (CsCl type) with F on sites of Rh, 6.1 for each 100 of all its sites, which is 12% of its Rh sites", "composition, at.%": {"Rh": 43.9, "Al": 50.0, "F": 6.1}, "the perfect crystal": "RhAl (CsCl type), Pm-3m (221)", "series": ["The residual resistivity of RhAl (CsCl type) with F on sites of Rh", "The residual resistivity of RhAl (CsCl type) with defects, about 6 for each 100 of all the crystal's sites", "The residual resistivity of aluminides with F on sites of the other element, about 6 for each 100 of all the crystal's sites"], "method": "The Kubo–Greenwood formula, summed by our own script on the levels and velocities of plane-wave PAW DFT in VASP 6.6.1, in r²SCAN, PBEsol and LDA, all on structures that PBEsol relaxed at 520 eV on 2×2×2 k-points. Each method has one self-consistent run on each cell, on 8 other inequivalent k-points, at 400 eV, with a Gaussian smearing of 0.1 eV and the PBE PAW datasets F, Al and Rh. The runs have no spin, and no moments were tried. A periodic cell conducts perfectly by itself, so each one's conductivity, as a mean over directions, was summed with an added scattering rate η of 0.1 to 0.5 eV (a Lorentzian's half width), and fitted to 1/(ρ + aη) + cη. The result is the cells' mean ρ, and the extrapolation is our own. The atoms are at rest, so it leaves out phonons, as well as grain boundaries, surfaces, spin–orbit coupling and localisation beyond the cell.", "structures found by": "Three supercells of different shapes each had 106 Rh and 106 Al sites. In each, 13 random Rh atoms were replaced by F. Each cell was shaken and relaxed on the learned potential PET-MAD, and PBEsol then relaxed its atoms and its cell. The disorder is frozen in, and wasn't annealed. We didn't calculate whether the crystal would hold so much, or would hold it in this form, so a real film may instead have other defects, clusters or a second phase.", "our tests": "We compared about 680 of our results with about 3 defects for each 100 sites, in PBEsol, with the dilute limit by another method and program, which they needn't match exactly. In hosts with ample carriers, about 530 defects with no spin gave a median of 0.99 times that limit, with four fifths between 0.78 and 1.22 times, and all between 0.3 and 2.5. Another 70 weak scatterers, whose limit is under 5 µΩ·cm, gave 0.8 to 2.3 times, and 34 that were run with spin 0.2 to 1.9. In semimetals and other hosts with few carriers, 46 gave 0.1 to 3.3 times. That leaves out the cases that we call unresolved and ten whose guests lay in another place, and no larger amount was compared. The functionals share these errors, so their spread is no bound on them.", "lab check": "This method narrowly passed its lab check on crystals. r²SCAN (or PBEsol, for three with moments) was off by a factor of 1.32 on average, where our limit for passing is 1.35, against the measured residual resistivities of 21 crystals with 2 to 26% of vacancies or solutes. It gave 0.6 to 1.3 times the measured value, but 3.5 times for one nitride whose perfect crystal is unstable. It put in the right order all ten pairs that differ only in amount, and whose measured values differ by over 20%. None had interstitials or exchanged atoms, and none was of NiAl, TiN, Ru, Mo, Rh or Ir.", "doubts": ["Some of these results are doubtful; see the notes after them."], "results": {"r²SCAN": {"the residual resistivity, in µΩ·cm": 127, "the same from each cell alone, µΩ·cm": [128, 151, 101], "the same from η of 0.2 to 0.6 eV, µΩ·cm": 132, "the same for the perfect crystal, which should give zero, µΩ·cm": 0.7, "states at the Fermi level, per eV and atom": 0.2, "the perfect crystal's states there": 0.23}, "PBEsol": {"the residual resistivity, in µΩ·cm": 120, "the same from each cell alone, µΩ·cm": [118, 139, 103], "the same from η of 0.2 to 0.6 eV, µΩ·cm": 125, "the same for the perfect crystal, which should give zero, µΩ·cm": 0.7, "states at the Fermi level, per eV and atom": 0.21, "the perfect crystal's states there": 0.25}, "LDA": {"the residual resistivity, in µΩ·cm": 118, "the same from each cell alone, µΩ·cm": [116, 136, 102], "the same from η of 0.2 to 0.6 eV, µΩ·cm": 123, "the same for the perfect crystal, which should give zero, µΩ·cm": 0.7, "states at the Fermi level, per eV and atom": 0.22, "the perfect crystal's states there": 0.25}}, "the methods' range, as % of their mean": 7, "the resistivity over the number of defects for each 100 of all the sites, µΩ·cm": {"r²SCAN": 21, "PBEsol": 20, "LDA": 19}, "each element's rough share of the states at the Fermi level within the atoms' spheres, in r²SCAN, %": {"Rh": 90, "Al": 8, "F": 2}, "the relaxed cells, in PBEsol": {"density, g/cm³": 7.52, "the perfect crystal's density, g/cm³": 8.22, "swelling over the perfect crystal with as many sites, % by volume (unsure by 0.5 points or more)": 0.7, "the largest principal strain of any cell against the perfect crystal, at equal volumes, % (unsure by up to 2 points)": 0.6, "rms move of the atoms from their sites, Å": 0.29, "shortest and typical distance from an atom of the first element to the nearest of the second, Å": {"F–F": [2.19, 2.81], "F–Rh": [2.3, 2.65], "F–Al": [1.8, 1.94], "Rh–Rh": [2.8, 2.92], "Rh–Al": [2.4, 2.54], "Al–Al": [2.7, 2.91]}}, "the first cell": {"vectors, Å": [[0.002, -11.872, 5.998], [2.965, -5.895, -11.913], [14.955, 2.966, 3.001]], "atoms, Å": [["F", 3.02, -9.76, -0.31], ["F", 3.02, -7.28, 0.0], ["F", 6.24, -14.05, -6.06], ["F", 5.92, -8.17, 3.29], ["F", 6.07, -5.23, -5.21], ["F", 5.94, -3.56, -6.64], ["F", 9.36, -12.5, -3.0], ["F", 9.45, -11.86, 2.29], ["F", 8.99, -1.94, -2.66], ["F", 14.48, -14.24, -2.94], ["F", 14.3, -9.36, 3.02], ["F", 14.59, -5.2, 6.03], ["F", 14.68, -0.01, 3.82], ["Al", 4.5, -10.33, -7.44], ["Al", 4.51, -16.21, -4.48], ["Al", 4.39, -13.27, -4.4], ["Al", 4.47, -13.3, -1.41], ["Al", 4.44, -10.33, -4.42], ["Al", 4.48, -10.3, -1.45], ["Al", 4.58, -10.33, 1.6], ["Al", 4.53, -10.41, 4.48], ["Al", 4.56, -7.28, -7.38], ["Al", 4.5, -7.36, -4.48], ["Al", 4.47, -7.41, -1.44], ["Al", 4.47, -7.44, 1.45], ["Al", 4.51, -7.59, 4.48], ["Al", 4.44, -4.43, -7.45], ["Al", 4.49, -4.43, -4.45], ["Al", 4.42, -4.52, -1.38], ["Al", 4.47, -4.49, 1.48], ["Al", 7.43, -10.35, -7.43], ["Al", 4.48, -13.43, 1.55], ["Al", 4.46, -1.49, -1.49], ["Al", 4.5, -1.48, 1.48], ["Al", 7.42, -16.3, -4.51], ["Al", 7.43, -13.35, -4.48], ["Al", 7.43, -13.29, -1.47], ["Al", 7.51, -10.41, -4.38], ["Al", 7.49, -10.4, -1.5], ["Al", 7.4, -10.32, 1.63], ["Al", 7.53, -10.45, 4.41], ["Al", 7.4, -7.32, -7.37], ["Al", 7.45, -7.36, -4.45], ["Al", 7.52, -7.42, -1.44], ["Al", 7.51, -7.43, 1.51], ["Al", 7.45, -7.5, 4.49], ["Al", 10.41, -13.28, -4.42], ["Al", 7.42, -4.47, -7.38], ["Al", 7.55, -4.32, -4.34], ["Al", 7.51, -4.41, -1.46], ["Al", 7.49, -4.43, 1.53], ["Al", 10.42, -10.35, -7.4], ["Al", 7.25, -13.53, 1.38], ["Al", 7.52, -1.53, -1.54], ["Al", 7.48, -1.49, 1.53], ["Al", 10.43, -7.38, -7.39], ["Al", 7.47, 1.43, 1.52], ["Al", 10.43, -13.29, -1.48], ["Al", 10.42, -10.39, -4.42], ["Al", 10.46, -10.39, -1.47], ["Al", 10.47, -10.41, 1.57], ["Al", 10.46, -10.43, 4.5], ["Al", 10.46, -7.38, -4.43], ["Al", 10.47, -7.41, -1.45], ["Al", 10.46, -7.4, 1.51], ["Al", 10.44, -7.43, 4.52], ["Al", 13.46, -13.4, -4.4], ["Al", 10.43, -4.41, -7.41], ["Al", 10.43, -4.35, -4.41], ["Al", 10.43, -4.39, -1.5], ["Al", 10.47, -4.46, 1.56], ["Al", 10.45, -4.47, 4.52], ["Al", 10.45, -1.5, -4.43], ["Al", 10.46, -1.49, -1.47], ["Al", 10.44, -1.49, 1.53], ["Al", 13.43, -7.38, -7.4], ["Al", 10.47, 1.49, 1.51], ["Al", 13.5, -13.37, -1.47], ["Al", 13.45, -10.34, -4.45], ["Al", 13.47, -10.35, -1.46], ["Al", 13.49, -10.37, 1.54], ["Al", 13.53, -10.37, 4.53], ["Al", 13.46, -7.37, -4.46], ["Al", 13.45, -7.39, -1.48], ["Al", 13.46, -7.41, 1.52], ["Al", 13.51, -7.41, 4.55], ["Al", 13.5, -7.41, 7.49], ["Al", 13.45, -4.4, -7.46], ["Al", 13.47, -4.42, -4.45], ["Al", 13.46, -4.43, -1.45], ["Al", 13.43, -4.45, 1.52], ["Al", 13.46, -4.51, 4.52], ["Al", 16.47, -10.35, -4.47], ["Al", 13.47, -1.47, -4.46], ["Al", 13.47, -1.49, -1.44], ["Al", 13.48, -1.44, 1.56], ["Al", 13.49, -1.44, 4.4], ["Al", 13.42, 1.51, 1.61], ["Al", 16.4, -4.34, -7.57], ["Al", 16.46, -13.31, -1.42], ["Al", 16.45, -10.31, -1.42], ["Al", 16.41, -10.34, 1.59], ["Al", 1.45, -13.34, 1.57], ["Al", 16.45, -7.36, -4.47], ["Al", 16.46, -7.37, -1.48], ["Al", 1.44, -10.35, -1.39], ["Al", 1.28, -10.41, 1.56], ["Al", 1.48, -10.31, 4.51], ["Al", 16.45, -4.4, -4.45], ["Al", 16.45, -4.42, -1.47], ["Al", 1.5, -7.4, -1.47], ["Al", 1.5, -7.47, 1.45], ["Al", 4.47, -13.39, -7.39], ["Al", 16.46, -1.48, -4.46], ["Al", 1.49, -4.46, -4.43], ["Al", 1.47, -4.46, -1.38], ["Al", 1.63, -4.56, 1.39], ["Al", 1.42, -1.54, -1.41], ["Al", 4.49, -7.35, -10.46], ["Rh", 3.03, -11.6, -9.0], ["Rh", 3.03, -17.67, -5.88], ["Rh", 2.96, -14.74, -5.86], ["Rh", 3.0, -14.78, -2.88], ["Rh", 2.99, -11.82, -5.99], ["Rh", 2.91, -11.79, -2.9], ["Rh", 3.0, -12.02, 0.12], ["Rh", 2.93, -11.81, 3.01], ["Rh", 3.05, -8.77, -8.78], ["Rh", 3.0, -8.85, -5.97], ["Rh", 2.98, -8.82, -3.04], ["Rh", 2.95, -8.94, 2.93], ["Rh", 2.98, -5.89, -8.96], ["Rh", 2.97, -5.9, -5.97], ["Rh", 3.0, -5.92, -3.0], ["Rh", 3.01, -6.05, 3.08], ["Rh", 2.94, -2.99, -5.9], ["Rh", 2.93, -2.97, -2.91], ["Rh", 3.03, -2.98, 0.03], ["Rh", 3.02, -0.01, -0.05], ["Rh", 5.93, -14.73, -3.05], ["Rh", 5.93, -11.7, -5.87], ["Rh", 5.91, -11.84, -2.94], ["Rh", 5.98, -11.79, 0.04], ["Rh", 5.98, -11.97, 3.01], ["Rh", 5.96, -8.85, -8.95], ["Rh", 5.98, -8.84, -5.93], ["Rh", 5.99, -8.88, -2.98], ["Rh", 6.03, -8.84, 0.0], ["Rh", 6.09, -8.98, 6.1], ["Rh", 5.96, -5.85, -8.98], ["Rh", 5.98, -5.97, -2.77], ["Rh", 6.04, -5.94, 0.09], ["Rh", 5.98, -5.79, 2.95], ["Rh", 5.89, -3.03, -2.89], ["Rh", 6.01, -2.96, 0.04], ["Rh", 5.96, -2.94, 3.04], ["Rh", 6.01, -0.02, -0.03], ["Rh", 8.78, -14.97, -2.91], ["Rh", 8.88, -11.88, -6.03], ["Rh", 8.89, -11.86, -0.04], ["Rh", 8.94, -8.87, -5.9], ["Rh", 8.98, -8.88, -2.94], ["Rh", 9.01, -8.95, 0.05], ["Rh", 8.99, -8.86, 3.02], ["Rh", 9.01, -8.94, 6.0], ["Rh", 8.92, -5.95, -8.91], ["Rh", 9.0, -5.88, -5.92], ["Rh", 8.96, -5.92, -2.95], ["Rh", 9.02, -5.93, 0.02], ["Rh", 8.94, -5.92, 3.03], ["Rh", 8.99, -2.89, -5.98], ["Rh", 8.99, -2.99, 0.12], ["Rh", 8.96, -2.96, 3.08], ["Rh", 8.98, -0.03, 0.04], ["Rh", 11.76, -14.82, -2.94], ["Rh", 11.86, -11.85, -5.9], ["Rh", 12.11, -11.83, -2.94], ["Rh", 11.93, -11.86, 0.04], ["Rh", 12.11, -11.87, 3.08], ["Rh", 11.94, -8.86, -5.9], ["Rh", 11.95, -8.88, -2.95], ["Rh", 11.99, -8.89, 0.03], ["Rh", 11.85, -8.88, 2.97], ["Rh", 12.0, -8.92, 5.91], ["Rh", 11.89, -5.89, -8.87], ["Rh", 11.97, -5.89, -5.9], ["Rh", 11.95, -5.9, -2.95], ["Rh", 11.97, -5.92, 0.03], ["Rh", 11.94, -5.96, 3.03], ["Rh", 11.85, -5.99, 6.02], ["Rh", 12.0, -2.94, -5.96], ["Rh", 11.99, -2.94, -2.96], ["Rh", 11.95, -2.96, 0.03], ["Rh", 11.94, -2.99, 3.01], ["Rh", 11.97, 0.01, 0.04], ["Rh", 11.85, -0.02, 2.97], ["Rh", 15.04, -11.69, -2.95], ["Rh", 14.96, -11.84, 0.03], ["Rh", 15.01, -12.0, 3.02], ["Rh", 14.97, -8.87, -5.96], ["Rh", 14.95, -8.81, -3.0], ["Rh", 14.94, -8.87, -0.02], ["Rh", 14.92, -8.96, 6.14], ["Rh", 14.99, -5.87, -5.98], ["Rh", 14.95, -5.9, -2.97], ["Rh", 14.96, -5.92, 0.01], ["Rh", 14.9, -5.95, 2.97], ["Rh", 14.97, -2.93, -5.89], ["Rh", 14.95, -3.0, -2.91], ["Rh", 14.95, -2.97, 0.08], ["Rh", 14.91, -3.05, 3.02], ["Rh", 14.93, -0.03, 0.01]]}, "notes_on_the_results": {"doubts": ["In the relaxation up to 13 of a cell's atoms on sites moved by over 0.6 Å, so many of its defects may have changed their form, and the name says only how they began."]}, "run_times": ["relaxations with the learned potential PET-MAD, and not DFT, 4 runs (212 atoms): 36 to 1,425 s each on 4 vCPUs (AMD EPYC).", "PBEsol relaxation, in VASP, 11 runs (212 atoms): 560 to 7,673 s each on 32 vCPUs (AMD EPYC, Intel Xeon).", "r²SCAN single point with optical matrix elements, in VASP, 6 runs (212 atoms): 1,160 to 2,627 s each on 32 vCPUs (AMD EPYC, Intel Xeon).", "PBEsol single point with optical matrix elements, in VASP, 6 runs (212 atoms): 842 to 2,026 s each on 32 vCPUs (AMD EPYC, Intel Xeon).", "LDA single point with optical matrix elements, in VASP, 6 runs (212 atoms): 1,152 to 1,649 s each on 32 vCPUs (AMD EPYC)."]}